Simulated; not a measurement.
{"formula": "Cs2OsCl6", "space_group": "I4/mmm", "property": "electric field gradients and quadrupole couplings", "method": {"name": "r²SCAN+rVV10", "program": "dft", "known_error": "These runs use the DFT code's usual PAW data, as the ground state did."}, "notes": ["The gradients are for atoms at rest. Vzz is the tensor's principal value of largest size. A coupling is the size of eQVzz/h, for the isotope's tabulated quadrupole moment Q (Stone, IAEA, INDC(NDS)-0833, 2021). A site's number counts its element's sites in the structure's order.", "Spin–orbit coupling is left out, which can move the gradients at and beside Os. In our tests it moved some heavy elements' by next to nothing, and Bi's in Bi₂Se₃ by over half.", "We haven't compared a gradient at Os with measurement, so the known error doesn't cover it.", "The gradients are those of the magnetic state, whose order, uneven filling of the orbitals or slight distortion can give a site a gradient or an asymmetry that the structure's symmetry forbids. Where it makes a site's atoms differ, the largest is given. An NQR line leaves out the hyperfine field of that order, which would split it.", "The gradient at Os depends on how its open d shell is filled, which spin–orbit coupling, left out here, can change. In our tests on four salts of Fe with nearly degenerate d orbitals, the splittings were mostly 1.6 to 3 times too large.", "The remaining notes are on the crystal's structure and ground state.", "Without a U, the gap in r²SCAN+rVV10 of a compound with moments on an open d shell can be several times too narrow.", "The magnetic orders were compared without spin–orbit coupling, which is strong on Os, and can change which is lowest.", "r²SCAN+rVV10 can choose the wrong magnetic order, or give one to a crystal that really has none."], "caution": "The crystal's structure or ground state is in some doubt; see the notes after the results.", "structure": {"cell": {"a": 7.111, "c": 10.281}, "sites": [["Cs", "4d", 0, 0.5, 0.25], ["Os", "2a", 0, 0, 0], ["Cl", "4e", 0, 0, 0.2296], ["Cl", "8h", 0.2326, 0.2326, 0]], "relaxed_in": "r²SCAN+rVV10", "starting_structure": "a calculated one from the Open Quantum Materials Database"}, "values": {"sites": {"Cs": {"Vzz_1e21_V_per_m2": -1.49, "asymmetry": 0.48, "isotope": "133Cs", "quadrupole_coupling_size_MHz": 0.124, "highest_NQR_line_MHz": 0.026}, "Os": {"Vzz_1e21_V_per_m2": 38.6, "asymmetry": 0.09, "Vzz_axis": "at right angles to c", "isotope": "189Os", "quadrupole_coupling_size_MHz": 802, "highest_NQR_line_MHz": 402}, "Cl1": {"Vzz_1e21_V_per_m2": 18.0, "asymmetry": 0.3, "isotope": "35Cl", "quadrupole_coupling_size_MHz": 35.5, "highest_NQR_line_MHz": 18.0}, "Cl2": {"Vzz_1e21_V_per_m2": 17.3, "asymmetry": 0.16, "isotope": "35Cl", "quadrupole_coupling_size_MHz": 34.2, "highest_NQR_line_MHz": 17.2}}}, "ground_state": {"method": "r²SCAN+rVV10", "program": "dft", "energy_above_hull_meV_per_atom": 0, "magnetic_order": "antiferromagnetic"}, "notes_on_the_results": {"notes": ["By Löwdin's projections in the DFT code, Os's d orbitals hold 6.35 electrons, and dxy + dx²−y² − (dxz + dyz)/2 − dz² is +0.63, with z along the axis of Vzz. These counts move charge from anions to cations, so they compare only between sites with like neighbours, and to about 0.03 electron. A positive imbalance makes Vzz more positive, but uneven p orbitals, which aren't counted, often outweigh it.", "The remaining notes are on the crystal's structure and ground state.", "By the formula's charges, its Os has four 5d electrons, and in an octahedron spin–orbit coupling usually leaves such an ion with no moment (J = 0). So the real crystal may well have no moments on Os, and no order of them. In our tests K₂OsBr₆ and Ba₂YIrO₆ kept their moments even with the coupling, though both are really non-magnetic (Warzanowski et al., doi:10.1103/PhysRevB.108.125120, 2023; and Hammerath et al., arXiv:1707.06027, 2017)."]}, "run_times": {"this_property": ["r²SCAN+rVV10 single point with electric field gradients (36 atoms, 48 k-points, spin-polarised): 3.6 min on 16 vCPUs (Intel Xeon).", "r²SCAN+rVV10 single point (36 atoms, 48 k-points, spin-polarised): 66 min on 16 vCPUs (Intel Xeon).", "Together these used 18 vCPU-hours."]}}